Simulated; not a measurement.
{"formula": "MgB2C2", "space_group": "Cmce", "property": "point defect", "of": {"defect": "interstitial B"}, "method": {"name": "HSE06 supercell at one k-point, with the atoms held where r²SCAN left them after a search in PBEsol, and corrected for its size", "program": "VASP 6.6.1, with our DFT code for the band gap and the permittivities, our DFT code for the step to the valence-band top, and pydefect 0.10.1 for the correction", "known_error": "This sort of defect wasn't checked systematically, but donors' levels deeper than 0.1 eV were 0.3 eV from measured ones on average, and anion vacancies' 0.5 eV. Any check of this hybrid's levels against measurement, here or in the notes, used r²SCAN's step from the supercell's highest filled level to the valence-band top. None was repeated with the hybrid's own step, which is used here. That step is calculated in our DFT code, and is taken to be the same in VASP."}, "notes": ["Each charge's spin was chosen in PBEsol, at a k-point that splits degenerate levels, so a higher one may be the true one. Only its likeliest places were calculated, so a lower one may have been missed. Only the nearest neighbours are listed, so longer bonds may be left out.", "The remaining notes are on the crystal's structure and ground state.", "The gap in r²SCAN is typically 20 to 30% too narrow, by our tests."], "values": {"host_band_gap_eV": 1.89, "stable_charges": [3, 1, -1, -2], "further_charges_may_be_stable": true, "transition_levels": [{"charges": "+3/+1", "above_valence_band_eV": 0.59, "below_conduction_band_eV": 1.31}, {"charges": "+1/-1", "above_valence_band_eV": 1.07, "below_conduction_band_eV": 0.82}, {"charges": "-1/-2", "above_valence_band_eV": 1.68, "below_conduction_band_eV": 0.21}]}, "structure": {"cell": {"a": 10.881, "b": 9.429, "c": 7.413}, "sites": [["Mg", "8d", 0.1523, 0, 0], ["Mg", "8f", 0, 0.221, 0.4893], ["B", "8e", 0.25, 0.0941, 0.25], ["B", "8f", 0, 0.0883, 0.2242], ["B", "16g", 0.1278, 0.1592, 0.7448], ["C", "8e", 0.25, 0.4267, 0.25], ["C", "8f", 0, 0.0795, 0.7696], ["C", "16g", 0.1245, 0.1746, 0.2238]], "relaxed_in": "r²SCAN", "starting_structure": "a calculated one from the Materials Project"}, "ground_state": {"method": "r²SCAN", "program": "our DFT code", "energy_above_hull_meV_per_atom": 0, "magnetic_order": "none"}, "notes_on_the_results": {"notes": ["Charges from +3 to −3 were calculated, in a supercell of 120 atoms whose images lie 10.3 Å apart. There, at one mean-value k-point, away from Γ, VASP relaxed about 75 defect structures with PBEsol, and then, with r²SCAN, the best at each charge that the defect held. A relaxation stops, often at its first step in the second functional, once it is predicted to gain under 4 meV more in the first or 8 meV in the second, and that gain is counted. One that runs out of steps may have up to 50 meV left. The size correction (after Kumagai and Oba) uses a static permittivity of 9.4 to 14.5 by axis.", "VASP then ran HSE06 on 15 of the defect's structures and on the perfect cell, with the atoms held. Those are the states that were stable in r²SCAN or might become so, and the hybrid hasn't tested any other charge. The valence-band top is the perfect cell's highest level, moved by HSE06's own step from its k-point to the true top, and the gap of 1.9 eV is HSE06's by our DFT code. The step from the perfect cell's highest filled level to the valence-band top is 0.09 eV, by two HSE06 runs in our DFT code on r²SCAN's structures: the perfect supercell at its one k-point, and the crystal's own cell on a k-mesh. Having only one k-point shifts that level, usually downwards through the exact exchange, and counting the step from it cancels that error.", "As the Fermi level rises through the gap, the defect's charge goes from +3 to +1, then −1, then −2. (+3/+1) lies 0.59 eV above the valence-band top and 1.31 eV below the conduction-band bottom. It takes more than one electron at once (negative U), and there the charge +2 lies 0.10 eV higher. (+1/−1) lies 1.07 eV above the valence-band top and 0.82 eV below the conduction-band bottom. It takes more than one electron at once, but there the charge 0 lies 0.01 eV higher, so near that a negative U isn't shown. (−1/−2) lies 1.68 eV above the valence-band top and 0.21 eV below the conduction-band bottom.", "At a charge of +3, it has 3 C at 1.60 to 1.75 Å and 1 B at 1.72 Å, and one Mg atom has moved 2.6 Å away from it. At a charge of +1, it has 3 C at 1.81 to 1.88 Å and 3 B at 1.87 to 1.99 Å. At a charge of −1, it has 1 C at 1.52 Å and 1 B at 1.70 Å. At a charge of −2, with one unpaired electron and 50% of the atoms' spin on three B, it has 1 C at 1.54 Å and 3 B at 1.71 to 1.87 Å.", "Where this defect's charge is +3 or +2, an atom has left its site, or a carrier lies some way off, so the defect has no clear centre. The size correction's point charge is then put at whichever of several places, among the defect's parts, makes the correction largest. One point charge describes so extended a defect only roughly, so those energies and their levels are less sure.", "That near the conduction-band bottom, and at so high a charge, (−1/−2) may not lie in the gap at all, given the error of the correction for the cell's size. At charges of +3, +1, −1 and −3, 14 of the structures began with this B exchanged with a nearby Mg. Low-lying results were relaxed at neighbouring charges too. At least one of those runs didn't settle, or rearranged the whole cell, and is left out. The promising ones were relaxed with r²SCAN too, and were to count only where they lay over 0.05 eV below the best other structure. In VASP's runs with r²SCAN, those led to a lower structure than the rest of the search did, by 0.74 eV at +3, 0.32 eV at +2, 0.49 eV at −1, 0.35 eV at −2 and 0.17 eV at −3. At +2, +1, −1, −2 and −3 the hybrid was run both on the best of those structures and on the best other one, and took the lower by its own energies. At +3 and +2 this B has taken the place of one Mg, and lies 0.89 to 1.06 Å from that site. So the defect is there really B on Mg's site, with an interstitial Mg 2.55 to 2.98 Å away. At +3 that Mg has 6 C at 2.22 to 2.46 Å and 6 B at 2.26 to 2.45 Å. At −1, −2 and −3 this B still lies between the sites, and has taken no other element's. No barrier between the forms was calculated, so a higher one may persist, with other levels. Not every stable charge has that form, and a level between two forms holds only in equilibrium, since the atoms have to change places. At +1 a structure with this B on Mg's site and one with it as an ordinary interstitial are about equally low, so which of them the defect takes is uncertain. Once this B has the site of one Mg, and that atom lies about 3.2 Å away or more, the two are taken as separate defects, and aren't counted here. Those may together cost less.", "The search started with this B in the crystal's open spaces, in a bond, and sharing a site with an atom of each element, though the outermost charges may have begun only in the open spaces. Where that left a charge with several likely forms, r²SCAN relaxed each, and chose among them. At +3, +1 and −1 the hybrid was also run on a form or spin that lay a little higher, and took the lower by its own energies. A lower form that none of the starts leads to isn't ruled out."]}, "run_times": {"this_property": ["Our DFT code, r²SCAN single point (40 atoms, 32 k-points): 12 s on 4 vCPUs (AMD EPYC).", "Our DFT code, HSE06 single point with band energies (40 atoms, 48 k-points, bands at 3 k-points): 4.1 min on 16 vCPUs (AMD EPYC).", "Our DFT code, r²SCAN single point with band energies (40 atoms, 48 k-points, bands at 4 k-points): 7 s on 16 vCPUs (AMD EPYC).", "Our DFT code, r²SCAN DFPT Γ-point phonons, permittivity and Born charges with their ground state (40 atoms, 72 k-points, further k-points of its own for the field's response): 3.1 min on 16 vCPUs (AMD EPYC).", "pydefect, finite-size charge corrections, 108 runs: 2 to 5 s each on 4 vCPUs, summing to 6.2 min.", "Our DFT code, HSE06 single point of the perfect supercell for the step to the valence-band top (120 atoms, 1 k-point): 35 s on 16 vCPUs (Intel Xeon).", "Our DFT code, HSE06 single point with band edges for the step to the valence-band top (40 atoms, 64 k-points): 70 s on 16 vCPUs (Intel Xeon).", "Its runs, timed or not, include those on the perfect crystal, and the semilocal search for the defect's structures."]}}